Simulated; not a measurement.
{"formula": "Sc2FeAgC", "space_group": "P4/mmm", "property": "electric field gradients and quadrupole couplings", "method": {"name": "r²SCAN", "program": "dft", "known_error": "In our tests on 74 crystals, none a known magnet or with a U, 83 quadrupole couplings lay typically 10% from the measured ones, but small ones can be far off, and in four salts with nearly degenerate d orbitals Fe's Mössbauer splittings were mostly 1.6 to 3 times too large."}, "notes": ["The gradients are for atoms at rest. Vzz is the tensor's principal value of largest size. A coupling is the size of eQVzz/h, for the isotope's tabulated quadrupole moment Q (Stone, IAEA, INDC(NDS)-0833, 2021).", "The gradients are those of the magnetic state, whose order, uneven filling of the orbitals or slight distortion can give a site a gradient or an asymmetry that the structure's symmetry forbids. Where it makes a site's atoms differ, the largest is given. An NQR line leaves out the hyperfine field of that order, which would split it.", "The remaining notes are on the crystal's structure and ground state.", "r²SCAN puts the magnetic metals Cr, Fe and Co too low in energy beside many of their compounds, so one that has been made can seem unstable, most of all where that element is among its competing phases.", "r²SCAN can give a metal moments that are too large, or that the real one lacks, and can choose the wrong order."], "caution": "Some of these results are doubtful; see the notes after them.", "values": {"sites": {"Sc": {"Vzz_1e21_V_per_m2": -7.76, "asymmetry": 0.22, "Vzz_axis": "at right angles to c (towards a neighbouring C)", "isotope": "45Sc", "quadrupole_coupling_size_MHz": 41.3, "highest_NQR_line_MHz": 8.8}, "Fe": {"Vzz_1e21_V_per_m2": -11.3, "asymmetry": 0.0}, "Ag": {"Vzz_1e21_V_per_m2": 0.65, "asymmetry": 0.0}, "C": {"Vzz_1e21_V_per_m2": -1.66, "asymmetry": 0.0}}}, "structure": {"cell": {"a": 4.606, "c": 3.708}, "sites": [["Sc", "2e", 0, 0.5, 0.5], ["Fe", "1a", 0, 0, 0], ["Ag", "1c", 0.5, 0.5, 0], ["C", "1b", 0, 0, 0.5]], "relaxed_in": "r²SCAN", "starting_structure": "a calculated one from the Alexandria database"}, "ground_state": {"method": "r²SCAN", "program": "dft", "energy_above_hull_meV_per_atom": 29, "magnetic_order": "antiferromagnetic"}, "notes_on_the_results": {"notes": ["At Fe, Ag and C, a coarser mesh of k-points may change the gradient by up to a quarter, or by 0.04 × 10²¹ V/m² where it is small."]}, "run_times": {"this_property": ["r²SCAN single point with electric field gradients, 2 runs (10 atoms, spin-polarised): 20 s (1,210 k-points) and 33 s (2,592 k-points) on 16 vCPUs (AMD EPYC)."]}}